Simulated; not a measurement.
{"formula": "Ga4SnSe7", "space_group": "Pc", "property": "a calculation that gave no result", "of": "relaxed structure and ground state", "method": {"name": "SCAN", "program": "VASP 6.6.1", "in_general": "The crystal is relaxed with density functional theory in VASP, a plane-wave PAW code, using SCAN, a meta-GGA functional, with spin. DFT starts from a learned potential's guess (PET-MAD or PET-OMat) where that lies near the starting structure, and from the starting structure too where the guess goes far. A few collinear magnetic orders are tried wherever a moment survives, and the relaxation keeps the starting symmetry unless such an order lowers it. All this is at 0 K, for perfectly ordered crystals, without zero-point energy, spin–orbit coupling, a Hubbard U or long-range dispersion forces. VASP gives the energies, forces and stresses, and our own optimiser moves the atoms and the cell, with the stress corrected for the finite cutoff."}, "notes": ["Its times may leave out other runs that it had begun."], "structure": {"relaxed_in": null, "starting_structure": "a measured one from the Crystallography Open Database", "before_relaxation": {"space_group": "Pc", "cell": {"a": 7.577, "b": 6.666, "c": 13.023, "beta": 106.68}, "sites": [["Ga", "2a", 0, 0.0616, 0], ["Ga", "2a", 0.2491, 0.4235, 0.5075], ["Ga", "2a", 0.3723, 0.2482, 0.2421], ["Ga", "2a", 0.5039, 0.0732, 0.0023], ["Sn", "2a", 0.8464, 0.3718, 0.1912], ["Se", "2a", 0.09, 0.0601, 0.1941], ["Se", "2a", 0.2121, 0.2449, 0.9241], ["Se", "2a", 0.3688, 0.412, 0.6948], ["Se", "2a", 0.4854, 0.2689, 0.439], ["Se", "2a", 0.6092, 0.056, 0.1958], ["Se", "2a", 0.7288, 0.2666, 0.9505], ["Se", "2a", 0.9546, 0.2755, 0.4351]]}}, "notes_on_the_results": {"notes": ["The electrons did not reach self-consistency."]}, "run_times": {"this_calculation": ["The learned potential PET-MAD, first guess at the structure, which DFT may not use (24 atoms): 11 s on 4 vCPUs (AMD EPYC).", "VASP, SCAN single point (24 atoms, 12 k-points, spin-polarised, light settings): 2.5 h on 16 vCPUs (AMD EPYC).", "The learned potential PET-OMat, finite-difference Hessian to precondition DFT's relaxation (24 atoms): 10 s on 4 vCPUs (AMD EPYC).", "VASP, SCAN relaxation, with its SCF unconverged, 2 runs (24 atoms, 12 k-points): 2.7 to 2.8 h each on 16 vCPUs (AMD EPYC).", "VASP, check of an input that wasn't run, unfinished: 2 s on 16 vCPUs (AMD EPYC).", "Together these used 129 vCPU-hours."]}}